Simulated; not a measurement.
{"formula": "RbK2CdH5", "space_group": "I4/mcm", "property": "relaxed structure and formation energy", "method": {"name": "r²SCAN", "program": "dft", "known_error": "On compounds other than oxides and halides in our tests, it missed measured formation enthalpies by 0.06 eV per atom and volumes by 1.6% on average. Its competing phases and elements may have used any of our builds. Put on one zero, their energies agreed within 0.13 meV per atom in nine of ten, but about one magnetic run in fifty ended in another state."}, "notes": ["A learned potential took the relaxation's first steps, and DFT finished it. No distortion of lower symmetry was looked for, except any that an order of spins or orbitals brings, so the crystal may be unstable against one.", "The hull is built from a list of measured and predicted phases of these elements, in the same method. Most of those were relaxed by a learned potential and then loosely by DFT, which in a few left the potential's cell as it was.", "The formation energy leaves out zero-point energy, which matters with so much hydrogen.", "A label such as H1 counts that element's sites, in the structure's order.", "The formation energy is relative to bcc Rb, bcc K, hcp Cd and H₂ molecules.", "Our list of phases has no other structure of this formula, so none was compared.", "The gap in r²SCAN is typically 20 to 30% too narrow, by our tests."], "structure": {"cell": {"a": 7.685, "c": 11.845}, "sites": [["Rb", "4a", 0, 0, 0.25], ["K", "8h", 0.1803, 0.6803, 0], ["Cd", "4b", 0, 0.5, 0.25], ["H", "4c", 0, 0, 0], ["H", "16l", 0.1323, 0.6323, 0.3452]], "relaxed_in": "r²SCAN", "before_relaxation": {"source": "a calculated one from the Alexandria database", "space_group": "I4/mcm", "cell": {"a": 7.692, "c": 11.864}, "sites": [["Rb", "4a", 0, 0, 0.25], ["K", "8h", 0.1812, 0.6812, 0], ["Cd", "4b", 0, 0.5, 0.25], ["H", "4c", 0, 0, 0], ["H", "16l", 0.1332, 0.6332, 0.3457]]}}, "values": {"formation_energy_eV_per_atom": -0.255, "energy_above_hull_meV_per_atom": 0, "cohesive_energy_eV_per_atom": 1.94, "band_gap_eV": 3.72, "gap_is_direct": false, "least_direct_gap_eV": 3.78, "density_g_per_cm3": 2.67, "volume_Å3_per_atom": 19.43, "magnetic_order": "none", "dimensions_of_bonding": 3, "is_polar": false, "nearest_neighbours_Å": {"Cd–H": 1.83, "K–H": 2.74, "Rb–H": 2.96}, "neighbours": {"Rb": "10 H (2 at 2.96 and 8 at 3.21 Å)", "K": "8 H (2 at 2.74, 2 at 2.82 and 4 at 3.04 Å)", "Cd": "4 H at 1.83 Å [CdH₄ tetrahedron, angles 104 to 112°]", "H1": "4 K at 2.82 Å and 2 Rb at 2.96 Å", "H2": "1 Cd at 1.83 Å, 3 K (1 at 2.74 and 2 at 3.04 Å) and 2 Rb at 3.21 Å"}, "shortest_distances_of_other_pairs_Å": {"K–Cd": 3.55, "Rb–Cd": 3.84, "K–K": 3.92}, "lowest_mixture_of_other_formulas": [{"formula": "K3CdH5", "space_group": "I4/mcm", "share_of_atoms": 0.5, "formation_energy_eV_per_atom": -0.251, "structure_is_by_analogy": true}, {"formula": "Rb2CdH4", "space_group": "Pnma", "share_of_atoms": 0.389, "formation_energy_eV_per_atom": -0.239, "structure_is_by_analogy": true}, {"formula": "KH", "space_group": "Fm-3m", "share_of_atoms": 0.111, "formation_energy_eV_per_atom": -0.292, "structure_is_from": "the Materials Project"}], "energy_above_that_mixture_meV_per_atom": -4}, "notes_on_the_results": {"notes": ["The relaxed crystal is itself among the listed phases, one from Alexandria.", "No moments survive from a start with parallel spins.", "The band gap is indirect, from Γ to a point near k = (0.33, 0, 0). At their nearest, the two edges' k-points lie 0.27 Å⁻¹ apart. The least direct gap lies at a point near k = (0.29, 0, 0). Here k is in the reciprocal axes of the conventional cell."]}, "run_times": {"relaxation_and_ground_state": ["The learned potential PET-MAD, first guess at the structure, which DFT may not use (18 atoms): 11 s on 4 vCPUs (AMD EPYC).", "r²SCAN single point (18 atoms, 3×3×3 k-mesh, spin-polarised): 13 s on 4 vCPUs (Intel Xeon).", "r²SCAN relaxation, 2 runs (18 atoms, 3×3×3 k-mesh, 4 steps): 12 to 18 s each on 4 vCPUs (Intel Xeon).", "r²SCAN relaxation (18 atoms, 5×5×5 k-mesh, 2 steps): 6 s on 16 vCPUs (Intel Xeon).", "r²SCAN single point with band energies, 4 runs (18 atoms, 3×3×3 k-mesh): from 12 s (bands at 5 k-points) to 18 s (bands at 15 k-points) on 4 vCPUs (Intel Xeon), summing to 62 s.", "Together these used 9.3 vCPU-minutes."]}}